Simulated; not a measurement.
{"formula": "K2TlGaBr4", "space_group": "P2/m", "property": "Bader charges", "method": {"name": "r²SCAN+rVV10, with Bader's analysis of the density", "program": "our DFT code", "known_error": "In our tests on over 100 crystals, our DFT code's and VASP's mean charges of an element differed by 0.01 e in the median, and by about 0.3 e at most, in perchlorates, where our DFT code's match a calculation with all the electrons."}, "notes": ["A Bader charge is not an oxidation state: in a salt it's usually smaller, and in an alloy it also counts how the atoms share the space.", "Our own script averages the atoms' charges, and gives any maximum of the density on a bond between two like atoms of a non-metal or metalloid to those atoms.", "The values leave out spin–orbit coupling.", "The remaining notes are on the crystal's structure and ground state.", "Without spin–orbit coupling, the gap in r²SCAN+rVV10 of a halide of Tl or Pb is typically about 10% too narrow.", "With spin–orbit coupling a gap in r²SCAN+rVV10 is usually too narrow, so it needn't be nearer the real one than the gap without."], "values": {"mean_charges_e": {"K": 0.83, "Tl": 0.66, "Ga": 0.68, "Br": -0.75}, "mean_basin_volumes_Å3": {"K": 21.7, "Tl": 32.5, "Ga": 26.1, "Br": 42.9}}, "structure": {"cell": {"a": 7.964, "b": 4.581, "c": 7.945, "beta": 109.36}, "sites": [["K", "1a", 0, 0, 0], ["K", "1f", 0, 0.5, 0.5], ["Tl", "1e", 0.5, 0.5, 0], ["Ga", "1g", 0.5, 0, 0.5], ["Br", "2m", 0.2486, 0, 0.7408], ["Br", "2n", 0.2547, 0.5, 0.26]], "relaxed_in": "r²SCAN+rVV10", "starting_structure": "a calculated one from the Alexandria database"}, "ground_state": {"method": "r²SCAN+rVV10", "program": "our DFT code", "energy_above_hull_meV_per_atom": 84, "magnetic_order": "none"}, "run_times": {"this_property": ["Our DFT code, r²SCAN+rVV10 single point with Bader charges (8 atoms, 128 k-points): 42 s on 4 vCPUs (Intel Xeon)."]}}